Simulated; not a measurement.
{"reaction": "HfI(NMe2)3 → HfI(NMe2)2 + NMe2", "what": "Loss of NMe2 from tris(dimethylamido)iodohafnium as a radical, in the gas", "ligands": {"NMe2": "dimethylamido"}, "about": "Each species is calculated as one uncharged molecule in vacuum, in its lowest form found, whatever its form in a real solid, liquid or vapour. Molecules are chosen to fill series, and some have never been made.", "series": ["Loss of NMe2 from MI(NMe2)3 as a radical, in the gas", "Loss of X from HfIX3 as a radical, in the gas", "Loss of NMe2 from Hf(NMe2)3Z as a radical, in the gas"], "method": {"program": "The DFT code, in Gaussian basis sets, with all electrons and scalar relativity (X2C).", "structures": "Shapes, conformers and spins were searched with the learned potential OrbMol-v2. The lowest few of each spin were then relaxed in PBE0-D3(BJ), which also gave the harmonic vibrations. That used x2c-TZVPPall on C and H, and the energies' basis on other atoms.", "energies": "Single points on those structures, each with a search for lower electronic states, in x2c-TZVPPall (quadruple zeta from K on) with added diffuse functions, and with no counterpoise correction. Open shells are unrestricted, and so is a singlet where that lowers it. Each species has the spin that is lowest in ωB97M-V, which is the main method. ωB97M(2) is a double hybrid. Its second-order term can fail badly for a partly filled d shell, above all in the first row.", "CCSD(T)": "On restricted Hartree–Fock orbitals, in x2c-TZVPPall, plus MP2's change on going to x2c-QZVPPall with added diffuse functions. Hf to Hg instead have cc-pwCVTZ-PP and cc-pwCVQZ-PP, with core potentials. The valence is correlated, with any shells just under it, and the rest is frozen. It isn't extrapolated to a complete basis.", "thermal_terms": "An ideal gas at 1 bar, of rigid rotors with PBE0-D3(BJ)'s unscaled harmonic vibrations. The entropy of modes under about 100 cm⁻¹ is damped by Grimme's formula. Only one conformer counts, so entropies and free energies of floppy molecules are rough. All the methods share these terms, and the spin–orbit shift.", "charges_and_bond_orders": "Intrinsic charges and spin populations come from the DFT code's own form of intrinsic atomic orbitals, and bond orders are Wiberg–Mayer indices in similar orbitals.", "spin_orbit_coupling": "Its shift is that of self-consistent two-component PBE0, in a triple-zeta basis with spin–orbit core potentials on heavy atoms. A light degenerate radical has its first-order lowering instead, and a free F, Cl or Br atom has its hydride's shift plus that lowering (an atom's from the DFT code's built-in PBE atom)."}, "check_against_measurements": "This reaction counts as unchecked, as the check had too few cases like it. On 30 measured transition metals' bond enthalpies (nearly all to F, Cl or methyl, and none of them to Zr or Hf), ωB97M-V is off by a mean of 18 kJ/mol (4.8%), and passes the marks that were set beforehand.", "check_of_the_search": "Of 139 random reactions that were searched again, with 2.5 times the effort and other random starts, 0 of 263 species and 2 of 32 saddles came out over 4 kJ/mol lower. The largest fall in a barrier was 41 kJ/mol (13%). The reaction enthalpies moved by a mean of 0.1 kJ/mol (0.04%). That leaves out 1 whose repeat hadn't ended.", "products_less_reactants": {"enthalpy_at_298_K_kJ_per_mol": {"ωB97M-V": 409.5, "PBE0-D3(BJ)": 392.6, "r²SCAN-D4": 383.2, "ωB97M(2)": 418.4, "CCSD(T)": 417.3}, "agreement": "The 5 values agree on its sign. They span 35 kJ/mol, or 9% of ωB97M-V's.", "its_parts_kJ_per_mol": {"ωB97M-V electronic energy": 419.8, "spin–orbit shift": -0.2, "PBE0-D3(BJ) zero-point energy": -12.1, "heating to 298 K": 2.0}, "PBE0-D3(BJ)_entropy_at_298_K_J_per_mol_K": 209, "ωB97M-V_Gibbs_energy_at_1_bar_kJ_per_mol": {"298 K": 347, "500 K": 304, "700 K": 262}, "D3(BJ)_dispersion's_part_of_PBE0's_value_kJ_per_mol": 21.4}, "the_broken_bond_in_PBE0-D3(BJ)": {"ligand": "NMe2", "distances_Å": {"Hf–N": 2.004}, "bond_order": 1.05, "relaxed_force_constant_N_per_m": 334, "ligand's_intrinsic_charge_e": -0.26, "ligand's_Bader_charge_e": -0.56, "electronic_energy_to_part_the_unrelaxed_fragments_kJ_per_mol": 425, "their_relaxation_afterwards_kJ_per_mol": {"the rest": -20, "the ligand": -2}}, "ceilings_on_the_rate": {"method": "A rough ceiling, as no path was searched: the equilibrium constant, times the rate at which the two products would rejoin if every collision of hard spheres 5 Å across did so, and at most kT/h. A barrier to rejoining, a change of spin or the need to line up makes the real rate lower, perhaps by powers of ten. It's the forward rate alone, in the high-pressure limit, so a small molecule at a reactor's pressure can be far slower, and a surface far faster. The rates aren't checked against measurements, and an error of 10 kJ/mol changes one 8-fold at 300 °C. The methods share their entropies, whose error can be tenfold too, and isn't in the spread.", "200 °C": {"log10_of_the_rate_per_s": {"ωB97M-V": -24.4, "PBE0-D3(BJ)": -22.5, "r²SCAN-D4": -21.5, "ωB97M(2)": -25.4, "CCSD(T)": -25.3}, "spread_across_methods_in_powers_of_ten": 3.9, "in_ωB97M-V": {"set_by": "the products' parting", "ΔH_kJ_per_mol": 408, "log10_of_the_prefactor_of_exp(−ΔH/RT)_per_s": 20.6}}, "300 °C": {"log10_of_the_rate_per_s": {"ωB97M-V": -16.6, "PBE0-D3(BJ)": -15.0, "r²SCAN-D4": -14.2, "ωB97M(2)": -17.4, "CCSD(T)": -17.3}, "spread_across_methods_in_powers_of_ten": 3.2, "in_ωB97M-V": {"set_by": "the products' parting", "ΔH_kJ_per_mol": 407, "log10_of_the_prefactor_of_exp(−ΔH/RT)_per_s": 20.5}}, "400 °C": {"log10_of_the_rate_per_s": {"ωB97M-V": -11.0, "PBE0-D3(BJ)": -9.7, "r²SCAN-D4": -9.0, "ωB97M(2)": -11.7, "CCSD(T)": -11.7}, "spread_across_methods_in_powers_of_ten": 2.7, "in_ωB97M-V": {"set_by": "the products' parting", "ΔH_kJ_per_mol": 405, "log10_of_the_prefactor_of_exp(−ΔH/RT)_per_s": 20.4}}}, "species": [{"species": "HfI(NMe2)3", "name": "tris(dimethylamido)iodohafnium", "formula": "C6H18HfIN3", "spin": "singlet", "starts_relaxed": {"by the learned potential": 32, "by DFT, until clearly higher": 1}, "in_PBE0-D3(BJ)": {"bonds_to_the_centre": [{"ligand": "I", "count": 1, "distances_Å": {"Hf–I": 2.771}, "bond_order": 0.85, "relaxed_force_constant_N_per_m": 132, "ligand's_intrinsic_charge_e": -0.43}, {"ligand": "NMe2", "count": 3, "distances_Å": {"Hf–N": 2.004}, "bond_order": 1.05, "relaxed_force_constant_N_per_m": 334, "ligand's_intrinsic_charge_e": -0.26}], "angles_degrees": {"I–Hf–N": [111], "N–Hf–N": [108]}, "centre's_charge_e": {"intrinsic": 1.22, "Bader": 2.34}, "dipole_moment_D": 3.65, "highest_filled_level_eV": -6.48, "orbital_gap_eV": 6.09, "zero_point_energy_kJ_per_mol": 643.2, "entropy_at_298_K_J_per_mol_K": 573, "strongest_harmonic_infrared_bands_[cm⁻¹,km/mol]": [[982, 320], [1299, 157], [2979, 461], [3022, 190], [3049, 161]], "atoms_Å": "Hf 0.000 0.000 0.000; I -1.670 1.396 -1.715; C -1.886 -2.159 0.504; N -0.519 -1.934 0.088; C 0.182 -3.152 -0.218; H -2.472 -2.663 -0.275; H -2.394 -1.209 0.717; H -1.939 -2.768 1.417; H 0.227 -3.820 0.653; H -0.308 -3.707 -1.030; H 1.206 -2.937 -0.525; C -0.463 0.185 3.126; N -0.091 0.750 1.857; C 0.245 2.154 1.942; H 0.352 0.267 3.857; H -1.338 0.693 3.554; H -0.706 -0.873 3.016; H 0.511 2.557 0.956; H 1.102 2.329 2.607; H -0.598 2.753 2.310; C 3.106 0.610 -0.007; N 1.905 0.102 -0.614; C 2.118 -0.395 -1.956; H 3.879 -0.167 0.066; H 3.532 1.440 -0.586; H 2.900 0.970 1.002; H 2.493 0.389 -2.626; H 2.834 -1.228 -1.974; H 1.180 -0.762 -2.394"}}, {"species": "HfI(NMe2)2", "name": "bis(dimethylamido)iodohafnium", "formula": "C4H12HfIN2", "spin": "doublet", "⟨S²⟩_in_ωB97M-V": 0.752, "starts_relaxed": {"by the learned potential": 32, "by DFT, until clearly higher": 1}, "in_PBE0-D3(BJ)": {"bonds_to_the_centre": [{"ligand": "I", "count": 1, "distances_Å": {"Hf–I": 2.749}, "bond_order": 0.95, "relaxed_force_constant_N_per_m": 133, "ligand's_intrinsic_charge_e": -0.39}, {"ligand": "NMe2", "count": 2, "distances_Å": {"Hf–N": 1.995}, "bond_order": 1.08, "relaxed_force_constant_N_per_m": 341, "ligand's_intrinsic_charge_e": -0.26}], "angles_degrees": {"I–Hf–N": [122], "N–Hf–N": [117]}, "centre's_charge_e": {"intrinsic": 0.91, "Bader": 1.8}, "centre's_intrinsic_spin_population": 1.06, "dipole_moment_D": 3.53, "highest_filled_level_eV": -4.61, "orbital_gap_eV": 3.25, "zero_point_energy_kJ_per_mol": 428.4, "entropy_at_298_K_J_per_mol_K": 503, "strongest_harmonic_infrared_bands_[cm⁻¹,km/mol]": [[981, 186], [1208, 74], [1299, 96], [2987, 338], [3033, 106]], "atoms_Å": "Hf 0.000 0.000 0.000; I -2.107 -0.919 1.508; C 0.556 2.410 1.625; N 0.873 1.755 0.374; C 1.791 2.517 -0.433; H 1.453 2.558 2.238; H 0.091 3.390 1.459; H -0.147 1.810 2.215; H 1.976 2.024 -1.389; H 1.391 3.515 -0.653; H 2.757 2.651 0.072; C -0.051 -2.164 -2.021; N 0.734 -1.053 -1.527; C 1.977 -0.894 -2.239; H -0.986 -2.265 -1.458; H -0.319 -2.027 -3.077; H 0.491 -3.113 -1.928; H 1.808 -0.671 -3.301; H 2.571 -0.082 -1.814; H 2.585 -1.806 -2.184"}}, {"species": "NMe2", "name": "dimethylaminyl radical", "formula": "C2H6N", "smiles": "C[N]C", "spin": "doublet", "⟨S²⟩_in_ωB97M-V": 0.754}], "run_times": ["search over shapes, conformers and spins, with the learned potential OrbMol-v2, 3 runs (9 to 29 atoms): 11 to 263 s each on 4 vCPUs (AMD EPYC).", "PBE0-D3(BJ) relaxations and vibrations, in the DFT code (29 atoms): 651 s on 16 vCPUs (AMD EPYC).", "single points in four functionals, with PBE0's charges and bond orders, in the DFT code (29 atoms): 233 s on 16 vCPUs (AMD EPYC).", "PBE0-D3(BJ) relaxations and vibrations, in the DFT code (20 atoms): 2,366 s on 8 vCPUs (AMD EPYC).", "single points in four functionals, with PBE0's charges and bond orders, in the DFT code (20 atoms): 422 s on 8 vCPUs (AMD EPYC).", "PBE0-D3(BJ) relaxations and vibrations, in the DFT code (9 atoms): 16 s on 4 vCPUs (AMD EPYC).", "single points in four functionals, with PBE0's charges and bond orders, in the DFT code (9 atoms): 31 s on 4 vCPUs (AMD EPYC).", "PBE0 single points without and with spin–orbit coupling, in the DFT code (29 atoms): 34 s on 16 vCPUs (AMD EPYC).", "CCSD(T) in a triple-zeta basis, and MP2 in a quadruple-zeta one, in the DFT code, 2 runs (20 to 29 atoms): 53 to 65 s each on one H200.", "PBE0 single points without and with spin–orbit coupling, in the DFT code (20 atoms): 123 s on 8 vCPUs (AMD EPYC).", "PBE0 single points without and with spin–orbit coupling, in the DFT code (9 atoms): 23 s on 4 vCPUs (AMD EPYC).", "CCSD(T) in a triple-zeta basis, and MP2 in a quadruple-zeta one, in the DFT code (9 atoms): 28 s on 8 vCPUs (AMD EPYC).", "PBE0-D3(BJ) single points of the two unrelaxed fragments, in the DFT code (20 atoms): 52 s on 8 vCPUs (AMD EPYC)."]}